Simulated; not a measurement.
{"formula": "Sc3MgAg", "space_group": "Cmcm", "property": "electric field gradients and quadrupole couplings", "method": {"name": "r²SCAN", "program": "dft", "known_error": "In our tests on 74 crystals, none a known magnet or with a U, 83 quadrupole couplings lay typically 10% from the measured ones, but small ones can be far off, and in four salts with nearly degenerate d orbitals Fe's Mössbauer splittings were mostly 1.6 to 3 times too large."}, "notes": ["The gradients are for atoms at rest. Vzz is the tensor's principal value of largest size. A coupling is the size of eQVzz/h, for the isotope's tabulated quadrupole moment Q (Stone, IAEA, INDC(NDS)-0833, 2021). A site's number counts its element's sites in the structure's order.", "The gradients are those of the magnetic state, whose order, uneven filling of the orbitals or slight distortion can give a site a gradient or an asymmetry that the structure's symmetry forbids. Where it makes a site's atoms differ, the largest is given. An NQR line leaves out the hyperfine field of that order, which would split it.", "The remaining notes are on the crystal's structure and ground state.", "r²SCAN can give a metal moments that are too large, or that the real one lacks, and can choose the wrong order."], "caution": "Some of these results are doubtful; see the notes after them.", "structure": {"cell": {"a": 4.854, "b": 18.867, "c": 4.829}, "sites": [["Sc", "4c", 0, 0.0553, 0.25], ["Sc", "4c", 0, 0.2499, 0.25], ["Sc", "4c", 0, 0.4415, 0.25], ["Mg", "4c", 0, 0.8478, 0.25], ["Ag", "4c", 0, 0.6575, 0.25]], "relaxed_in": "r²SCAN", "starting_structure": "a calculated one from the Alexandria database"}, "values": {"sites": {"Sc1": {"Vzz_1e21_V_per_m2": 0.3, "asymmetry": 0.22, "Vzz_axis": "along c", "isotope": "45Sc", "quadrupole_coupling_size_MHz": 1.6, "highest_NQR_line_MHz": 0.341}, "Sc2": {"Vzz_1e21_V_per_m2": -0.38, "asymmetry": 0.41, "Vzz_axis": "along b", "isotope": "45Sc", "quadrupole_coupling_size_MHz": 2.0, "highest_NQR_line_MHz": 0.421}, "Sc3": {"Vzz_1e21_V_per_m2": 0.43, "asymmetry": 0.77, "Vzz_axis": "along b", "isotope": "45Sc", "quadrupole_coupling_size_MHz": 2.26, "highest_NQR_line_MHz": 0.454}, "Mg": {"Vzz_1e21_V_per_m2": -0.54, "asymmetry": 0.17, "isotope": "25Mg", "quadrupole_coupling_size_MHz": 2.62, "highest_NQR_line_MHz": 0.781}, "Ag": {"Vzz_1e21_V_per_m2": 0.23, "asymmetry": 0.84}}}, "ground_state": {"method": "r²SCAN", "program": "dft", "energy_above_hull_meV_per_atom": 46, "magnetic_order": "ferromagnetic", "kind_of_order_is_decided_in_this_method": false}, "notes_on_the_results": {"notes": ["At Mg and Ag, a coarser mesh of k-points may change the gradient by up to a quarter, or by 0.04 × 10²¹ V/m² where it is small.", "Where the asymmetry is near 1, Vzz's sign and axis say little.", "The remaining notes are on the crystal's structure and ground state.", "The magnetic order is undecided, since the lowest states are too close to rank with confidence."]}, "run_times": {"this_property": ["r²SCAN single point with electric field gradients, 2 runs (10 atoms, spin-polarised): 70 s (896 k-points) and 2.2 min (1,728 k-points) on 16 vCPUs (AMD EPYC)."]}}